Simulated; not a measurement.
{"formula": "TmNiAl4", "space_group": "Cmcm", "property": "optical response and colour of a metal", "method": {"name": "r²SCAN", "program": "our DFT code", "known_error": "In our tests on 21 metals, its reflectance near 633 nm missed the measured one by 4 percentage points in the median, but by 19 to 28 in copper, TiN and AuAl₂, and in an earlier test by 38 in VN."}, "notes": ["The spectrum is that of independent particles, without local fields or spin–orbit coupling. The free electrons' damping isn't calculated, but taken as 0.1 eV. The transitions between bands are smeared by 0.1 eV, and their lifetimes, which would smooth peaks and dips, are left out.", "A reflectance is a flat surface's at normal incidence, and the colour is that of its mirror reflection in daylight. They and ε are means over polarisations. The film is free-standing and has that mean ε, and the sunlight is AM1.5G. The sphere is far smaller than the wavelength, and a value for a range is a mean over photon energy.", "The 4f electrons of Tm are held in the core, so every transition from or to them is missing.", "The lowest plasmon is taken as the first energy at which ε₁ rises through zero with an ε₂ under 2, or under 5 if that zero is sharp. The strongest peak of energy loss can lie far higher. Over 8 eV ε₁ often grazes zero, so the plasmon can be many eV wide, and another zero could have counted. Its energy hasn't been tested against measurement.", "The remaining notes are on the crystal's structure and ground state.", "Tm is calculated as trivalent, with its 4f electrons held in the core, so their moment and levels are left out. Its PAW file is pslibrary's, regenerated with an added f projector that was set by agreement with VASP."], "values": {"unscreened_plasma_energy_of_free_electrons_eV": 4.45, "least_unscreened_plasma_energy_over_polarisations_eV": 2.85, "polarisation_of_plasmon_and_onset": "along a", "lowest_plasmon_eV": 16.04, "interband_onset_eV": null, "reflectance_percent": {"450 nm": 59, "550 nm": 58, "633 nm": 57, "650 nm": 57}, "permittivity_at_633_nm": {"ε1": 0.94, "ε2": 25}, "interband_ε2": {"0.5 eV": 59, "0.75 eV": 41, "1 eV": 34, "1.25 eV": 32, "1.5 eV": 33, "2 eV": 25, "3 eV": 19, "5 eV": 7.8}, "colour_CIELAB": {"L*": 81, "a*": -1, "b*": -1, "C*": 1}, "sunlight_absorbed_by_an_opaque_piece_percent": 38, "daylight_through_a_10_nm_film_percent": 17, "width_of_hyperbolic_range_eV": 0.0, "absorption_of_a_small_sphere_in_water_um2_per_um3": {"400 to 700 nm": 11, "700 to 1350 nm": 4.5}, "mean_interband_ε2_from_800_to_2500_nm": 38}, "structure": {"cell": {"a": 4.009, "b": 15.171, "c": 6.586}, "sites": [["Tm", "4c", 0, 0.3802, 0.25], ["Ni", "4c", 0, 0.7276, 0.25], ["Al", "4a", 0, 0, 0], ["Al", "4c", 0, 0.5758, 0.25], ["Al", "8f", 0, 0.1882, 0.0534]], "relaxed_in": "r²SCAN", "starting_structure": "a calculated one from the Materials Project"}, "ground_state": {"method": "r²SCAN", "program": "our DFT code", "energy_above_hull_meV_per_atom": 1, "magnetic_order_without_4f_moments": "none"}, "notes_on_the_results": {"notes": ["The free electrons' plasma energy is 4.45 eV (5.4 along a, 2.9 along b and 4.7 along c). The plasmon is given for light polarised along a, where the crystal conducts best. That polarisation's ε₁ first rises through zero at 1.93 eV, but with an ε₂ of 22 that is too damped to count as a plasmon. The lowest zero that is sharp, or has little loss, is the plasmon at 16.04 eV.", "For light polarised along a, the ε₂ of the transitions between bands is already over 1 at 0.3 eV, the lowest energy that is looked at, so no onset is given. A clear window, in which it stays under 1 just above the plasmon, is looked for only where the plasmon lies under 5 eV.", "At 633 nm, by axis, ε is 0.23 + 22i along a, 4.3 + 28i along b and −1.7 + 26i along c. Depending on the polarisation, it reflects 55% along a, 57% along b and 59% along c, a contrast of 4 points.", "The absorption of a small sphere of it in water has no strong, clear peak between 0.5 and 5 eV, but rises to 64 μm² per μm³ by 5 eV. The sphere's plasmon needs ε₁ near −3.5 and a small ε₂.", "From 0.37 eV to 2.34 eV, ε₁ is negative for one polarisation and positive for another. But to count as hyperbolic it has to be larger in size than ε₂ in both, and no such range is 0.05 eV wide. Within that stretch it comes nearest at 0.68 eV, where ε is −51 + 47i along a, 17 + 55i along b and −39 + 54i along c."]}, "run_times": {"this_property": ["Our DFT code, r²SCAN single point with independent-particle optics (12 atoms, 360 k-points, 80 empty bands): 20 min on 4 vCPUs (AMD EPYC)."]}}